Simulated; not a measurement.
{"formula": "BaO2", "space_group": "C2/c", "property": "Seebeck coefficient against doping and temperature", "of": {"carriers": "electrons"}, "method": {"name": "Boltzmann equation at a constant relaxation time, on HSE06's bands with spin–orbit coupling, as our own script fitted them to its levels and r²SCAN's", "program": "The DFT code and BoltzTraP2 26.3.1", "known_error": "In our only tests with gaps over 1 eV in r²SCAN, on three oxides and TiCoSb, whose gaps reach 2.2 eV, it fell short of all 14 measured coefficients, typically by a third."}, "notes": ["BoltzTraP2 interpolated the bands from 502 k-points that symmetry leaves distinct, and misses further points near the edges by about 2 meV.", "Each mass is that of one parabolic band with as many electrons and the same conductivity or Seebeck coefficient.", "The values without an axis are for grains of all orientations side by side. In so low a symmetry the axes are the conductivity's principal ones, which are found anew at each doping and temperature.", "While one sign of carrier conducts, the coefficient depends on how the relaxation time changes with energy, and not on its length. The second set of values has scattering in proportion to the density of states, which in doped crystals missed measurements by more, nearly always falling short, and sometimes had the wrong sign.", "Doping only moves the Fermi level in the static crystal's bands, which is crude at 10²¹ per cm³. Phonon drag and polarons are left out, and whether the crystal can be so doped or so heated isn't calculated.", "The remaining notes are on the crystal's structure and ground state.", "The gap in r²SCAN is typically 20 to 30% too narrow, by our tests."], "caution": "Some of these results are doubtful; see the notes after them.", "structure": {"cell": {"a": 6.978, "b": 4.308, "c": 6.764, "beta": 101.95}, "sites": [["Ba", "4e", 0, 0.1712, 0.25], ["O", "8f", 0.1882, 0.371, 0.9433]], "relaxed_in": "r²SCAN", "starting_structure": "a calculated one from the Alexandria database"}, "values": {"net_doping_per_cm3": [1e+18, 1e+19, 1e+20, 1e+21], "seebeck_coefficient_microvolt_per_K": {"300 K": [-530, -334, -152, -44], "600 K": [-624, -426, -234, -91], "900 K": [-684, -486, -292, -131]}, "seebeck_coefficient_with_scattering_by_density_of_states_microvolt_per_K": {"300 K": [-480, -285, -113, -13], "600 K": [-569, -371, -182, -39], "900 K": [-620, -422, -228, -66]}, "seebeck_coefficient_by_axis_microvolt_per_K": {"best conducting": {"300 K": [-531, -334, -153, -45], "600 K": [-625, -427, -236, -93], "900 K": [-686, -488, -294, -132]}, "second": {"300 K": [-530, -334, -152, -44], "600 K": [-622, -425, -233, -88], "900 K": [-681, -483, -289, -125]}, "third": {"300 K": [-530, -333, -152, -42], "600 K": [-622, -425, -233, -92], "900 K": [-685, -487, -293, -135]}}, "conductivity_over_relaxation_time_1e18_per_ohm_m_s": {"300 K": [0.041, 0.41, 4.0, 35], "600 K": [0.039, 0.39, 3.9, 35], "900 K": [0.037, 0.37, 3.7, 34]}, "conductivity_over_relaxation_time_by_axis_1e18_per_ohm_m_s": {"best conducting": {"300 K": [0.061, 0.6, 6.0, 53], "600 K": [0.058, 0.58, 5.8, 52], "900 K": [0.056, 0.56, 5.5, 51]}, "second": {"300 K": [0.036, 0.36, 3.5, 30], "600 K": [0.034, 0.34, 3.3, 29], "900 K": [0.032, 0.32, 3.1, 28]}, "third": {"300 K": [0.027, 0.27, 2.6, 22], "600 K": [0.026, 0.26, 2.5, 22], "900 K": [0.024, 0.24, 2.4, 22]}}, "fermi_level_above_the_conduction_band_bottom_eV": {"300 K": [-0.1, -0.03, 0.05, 0.25], "600 K": [-0.25, -0.12, 0.01, 0.23], "900 K": [-0.42, -0.24, -0.05, 0.21]}, "conductivity_mass_in_electron_masses": {"300 K": [0.69, 0.69, 0.7, 0.81], "600 K": [0.72, 0.72, 0.73, 0.81], "900 K": [0.76, 0.76, 0.77, 0.84]}, "seebeck_mass_in_electron_masses": {"300 K": [1.3, 1.3, 1.3, 1.5], "600 K": [1.4, 1.4, 1.4, 1.6], "900 K": [1.5, 1.5, 1.5, 1.7]}, "highest_power_factor_over_relaxation_time_1e10_W_per_m_K2_s": {"300 K": 9.5, "600 K": 29, "900 K": 58}, "doping_at_that_power_factor_per_cm3": {"300 K": 1e+20, "600 K": 1e+21, "900 K": 1e+21}, "seebeck_coefficient_at_that_power_factor_microvolt_per_K": {"300 K": -130, "600 K": -91, "900 K": -131}, "with_a_coefficient_of_at_least_100_microvolt_per_K": {"highest_power_factor_over_relaxation_time_1e10_W_per_m_K2_s": {"600 K": 28}, "doping_at_that_power_factor_per_cm3": {"600 K": 8e+20}, "seebeck_coefficient_at_that_power_factor_microvolt_per_K": {"600 K": -100}}, "gap_of_these_bands_eV": 4.99}, "ground_state": {"method": "r²SCAN", "program": "dft", "energy_above_hull_meV_per_atom": 32, "magnetic_order": "none"}, "notes_on_the_results": {"notes": ["The bands are r²SCAN's, corrected by a fit to HSE06's own levels at 68 k-points. Near the edges the fit misses a point that is left out of it by about 4 meV, on average.", "The bands have a gap of 4.99 eV, against a gap of 3.89 eV in r²SCAN with spin–orbit coupling.", "Within 0.3 eV of their bottom, the conduction bands have minima at the zone-boundary point k = (0.5, 0.5, 0) (2 valleys). Here k is in the reciprocal axes of the conventional cell. Valleys with a barrier of under 15 meV between them count as one.", "The highest power factor is sought among the dopings of 10¹⁷ to 10²¹ per cm³ that give the coefficient the carriers' own sign, and leave the Fermi level within 0.5 eV of the gap. At 600 and 900 K it is still rising at one of those limits. At 600 K its coefficient is under 100 μV/K in size, so the carriers' own conduction of heat would leave a poor thermoelectric.", "The remaining notes are on the crystal's structure and ground state.", "The crystal lies 32 meV per atom above another structure of this formula, a measured one (COD 9013413) in space group I4/mmm."]}, "run_times": {"this_property": ["r²SCAN+SOC single point with band energies, 4 runs (6 atoms, 96 k-points): from 10 s (bands at 99 k-points) to 13 s (bands at 151 k-points) on 16 vCPUs (AMD EPYC), summing to 46 s.", "r²SCAN+SOC single point with band energies, 3 runs (6 atoms, 96 k-points): from 9 s (bands at 5 k-points) to 15 s (bands at 20 k-points) on 4 vCPUs (AMD EPYC), summing to 38 s.", "Gaussian-process model of a hybrid's correction to the bands, 3 runs: 2 to 3 s each on 4 vCPUs (AMD EPYC), summing to 7 s.", "HSE06+SOC single point with band energies, 2 runs (6 atoms, 63 k-points, light settings): 27 s (bands at 28 k-points) and 29 s (bands at 20 k-points) on 16 vCPUs (AMD EPYC).", "BoltzTraP2, band interpolation and Boltzmann transport (6 atoms, 8 bands, 502 irreducible k-points): 12 s on 4 vCPUs (AMD EPYC).", "BoltzTraP2, band interpolation and search for valleys (6 atoms, 8 bands, 502 irreducible k-points): 8 s on 4 vCPUs (AMD EPYC).", "Together these used 32 vCPU-minutes."]}}